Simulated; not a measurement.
{"formula": "Ca2Ag3Al4Sn", "space_group": "P-4m2", "property": "orbital make-up of the electronic states", "method": {"name": "r²SCAN, with Löwdin's projections of the states", "program": "our DFT code", "known_error": "In our tests on 61 crystals, our DFT code and VASP agreed within 0.05 eV on a centre and 1 point on a share nine times in ten, but another choice of orbitals often changes a share by 10 to 60% of itself, and typically moves a centre by 0.1 eV, or by 0.3 for an early metal's d and 0.7 for a metal's p."}, "notes": ["Our DFT code projects the states on free atoms' orbitals, made orthogonal by Löwdin's method, and our own script averages over energy, so counts and shares are approximate.", "A shell's centre is the mean energy of the middle 80% of its filled states, over all its element's atoms, and its marks are the means around their 10% and 90% points. Its count includes its share of the bonds, so a formally empty shell has one too.", "Energies are from the Fermi level, and states are counted down to −12 eV, or −17 for Al 3p, Sn 5s and Sn 5p. A shell may have gaps between its marks, so its centre is a mean and needn't be a level. Weight in a distant band can pull a mark far out, and the centre too.", "Densities of states are of both spins, and are converged to about 5%, except beside narrow peaks and in dips. Those at the Fermi level are averaged over about 0.1 eV, so beside a steep edge they take in its tail.", "The rest of the states lies in shells that aren't named, such as most elements' outer s, or in no orbital, as between the atoms. Most metals' empty p shells aren't projected on, so their neighbours' counts and shares take in part of that weight.", "The empty d shell of Ca is projected on for the shares, and not for the counts.", "The d shell of Ca is wide enough to take in part of the neighbours' states, so its weight at the Fermi level can be too high.", "These states are calculated without spin–orbit coupling, which would split Sn 5p."], "structure": {"cell": {"a": 4.313, "c": 11.493}, "sites": [["Ca", "2g", 0, 0.5, 0.2606], ["Ag", "1a", 0, 0, 0], ["Ag", "2g", 0, 0.5, 0.6328], ["Al", "1c", 0.5, 0.5, 0.5], ["Al", "1d", 0, 0, 0.5], ["Al", "2g", 0, 0.5, 0.8518], ["Sn", "1b", 0.5, 0.5, 0]], "relaxed_in": "r²SCAN", "starting_structure": "a calculated one from the Alexandria database"}, "values": {"filled_shells": {"Ag 4d": {"electrons_per_atom": 9.8, "centre_eV": -5.61, "lower_mark_eV": -6.3, "upper_mark_eV": -4.7}, "Al 3p": {"electrons_per_atom": 2.6, "centre_eV": -2.72, "lower_mark_eV": -6.8, "upper_mark_eV": -0.4}, "Sn 5s": {"electrons_per_atom": 1.3, "centre_eV": -8.04, "lower_mark_eV": -9.9, "upper_mark_eV": -2.9}, "Sn 5p": {"electrons_per_atom": 3.0, "centre_eV": -3.55, "lower_mark_eV": -6.8, "upper_mark_eV": -0.9}}, "states_at_the_fermi_level_per_eV_per_atom": 0.37, "mean_states_per_eV_per_atom_in_ranges_from_the_fermi_level": {"−1.5 to 0 eV": 0.42, "−0.3 to 0 eV": 0.39, "0 to 0.3 eV": 0.34, "0 to 1.5 eV": 0.27}, "shares_at_the_fermi_level_percent": {"Al 3p": 51, "Ca 3d": 20, "Sn 5p": 6, "Ag 4d": 5, "Sn 5s": 1, "the rest": 17}, "states_at_the_fermi_level_per_eV_per_atom_of_its_element": {"Ca 3d": 0.36, "Ag 4d": 0.061, "Al 3p": 0.47, "Sn 5s": 0.038, "Sn 5p": 0.23}}, "ground_state": {"method": "r²SCAN", "program": "our DFT code", "energy_above_hull_meV_per_atom": 85, "magnetic_order": "none"}, "notes_on_the_results": {"notes": ["Within 1.5 eV of the Fermi level the density of states, per eV and atom and averaged over about 0.1 eV, is highest (0.49) at −0.45 eV. Within 1.5 eV of the Fermi level it is lowest (0.17) at +1.20 eV."]}, "run_times": {"this_property": ["Our DFT code, r²SCAN single point with density of states, 2 runs (10 atoms, 192 k-points, 1,350-point k-mesh for the density of states): 24 to 27 s each on 16 vCPUs (AMD EPYC).", "Of these, the runs added for the analysis of the shells (methods run: r²SCAN) used 6.4 vCPU-minutes.", "Of these, the runs added for the analysis of the Fermi level (methods run: r²SCAN) used 7.2 vCPU-minutes.", "A calculation may also rest on runs that weren't added for it."]}}